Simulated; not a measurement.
{"formula": "Ho2CrS4", "space_group": "Pca2_1", "property": "band gap", "method": {"name": "HSE06, without phonons or spin–orbit coupling", "program": "our DFT code", "known_error": "In our tests on 44 magnetic insulators of 3d metals, HSE06 missed the measured gap, mostly an edge of absorption, by 0.7 eV on average, and was usually too wide."}, "notes": ["Real 4f levels can lie within the gap, and absorb light below it.", "HSE06 can open a false gap in a magnetic chalcogenide, pnictide or intermetallic compound of V, Cr, Fe, Co or Ni that is really a metal, or make a real gap far too wide: in one of our tests three times the measured one.", "The remaining notes are on the crystal's structure and ground state.", "Ho is calculated as trivalent, with its 4f electrons held in the core, so their moment and levels are left out. Its PAW file is pslibrary's, regenerated with an added f projector that was set by agreement with VASP.", "r²SCAN can choose the wrong magnetic order, or give one to a crystal that really has none.", "r²SCAN puts the magnetic metals Cr, Fe and Co too low in energy beside many of their compounds, so this crystal's energy above the hull may be too high."], "values": {"band_gap_eV": 1.22, "gap_type": "direct", "valence_top_at": "Γ", "conduction_bottom_at": "Γ", "least_direct_gap_eV": 1.22}, "structure": {"cell": {"a": 12.547, "b": 7.486, "c": 12.506}, "sites": [["Ho", "4a", 0.1078, 0.1127, 0], ["Ho", "4a", 0.1283, 0.6142, 0.3607], ["Ho", "4a", 0.1352, 0.3641, 0.6925], ["Ho", "4a", 0.1345, 0.8642, 0.6958], ["Cr", "4a", 0.1104, 0.614, 0.9927], ["Cr", "4a", 0.1271, 0.116, 0.3638], ["S", "4a", 0.0084, 0.1158, 0.8079], ["S", "4a", 0.028, 0.6142, 0.5551], ["S", "4a", 0.0274, 0.6168, 0.8172], ["S", "4a", 0.0519, 0.1162, 0.5472], ["S", "4a", 0.2091, 0.1129, 0.188], ["S", "4a", 0.2112, 0.6149, 0.1631], ["S", "4a", 0.2251, 0.853, 0.9149], ["S", "4a", 0.2393, 0.3496, 0.908]], "relaxed_in": "r²SCAN", "starting_structure": "a calculated one from the Materials Project"}, "ground_state": {"method": "r²SCAN", "program": "our DFT code", "energy_above_hull_meV_per_atom": 24, "band_gap_eV": 0.31, "magnetic_order_without_4f_moments": "antiferromagnetic"}, "run_times": {"this_property": ["Our DFT code, HSE06 single point with band energies (56 atoms, 4 k-points, bands at 6 k-points, spin-polarised): 42 min on 32 vCPUs (Intel Xeon)."]}}